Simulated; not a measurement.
{"formula": "Fr2Pt3Te4", "space_group": "Fmmm", "property": "refractive index and optical absorption", "method": {"name": "r²SCAN+rVV10 by independent particles, moved to HSE06's gap, without excitons, local fields, phonons or spin–orbit coupling", "program": "dft", "known_error": "In our tests on 54 crystals with direct gaps over 1.2 eV, it missed the refractive index measured below the gap by 3% on average, while Abbe numbers were about a quarter too high, and absorption near the edge was often only half the measured."}, "notes": ["If p, d or f levels of Pt and Te form a band edge, spin–orbit coupling mixes them, which can shrink the spread between polarisations.", "The onsets share the error of HSE06's gap. In our tests on nine compounds of Pd, Pt or Ir without moments, none an oxide, fluoride or chloride, HSE06 missed the measured gap by 0.3 eV on average, either way.", "Coordinates of k are in the reciprocal axes of the conventional cell.", "The remaining notes are on the crystal's structure and ground state.", "Nearly all the compounds of Fr from which the hull is built are copies of like elements' compounds, so a missing competing phase is likelier than usual.", "The gap in r²SCAN+rVV10 is typically 20 to 30% too narrow, by our tests."], "caution": "Some of these results are doubtful; see the notes after them.", "values": {"refractive_index_at_long_wavelengths": 2.87, "electronic_permittivity": 8.25, "refractive_index_at_589_nm": 3.5, "refractive_index_at_589_nm_by_polarisation": {"along a": 3.39, "along b": 3.57, "along c": 3.54}, "birefringence_at_long_wavelengths": 0.071, "birefringence_at_589_nm": 0.177, "abbe_number": null, "onset_of_direct_absorption_at_1_per_μm_eV": 1.95, "onset_above_band_gap_eV": 0.27, "onset_of_direct_absorption_at_10_per_μm_eV": 2.37, "direct_absorption_at_589_nm_per_μm": 2.6, "efficiency_of_an_ideal_solar_cell_0.5_μm_thick_by_direct_absorption_percent": 19.1}, "structure": {"cell": {"a": 6.99, "b": 12.182, "c": 14.314}, "sites": [["Fr", "8i", 0, 0, 0.3601], ["Pt", "4a", 0, 0, 0], ["Pt", "8e", 0.25, 0.25, 0], ["Te", "16m", 0, 0.1664, 0.1175]], "relaxed_in": "r²SCAN+rVV10", "starting_structure": "a guess, made by putting other elements into another crystal's structure, with its cell estimated from like compounds, by learned potentials and a fit to DFT's volumes"}, "ground_state": {"method": "r²SCAN+rVV10", "program": "dft", "energy_above_hull_meV_per_atom": 3, "magnetic_order": "none"}, "notes_on_the_results": {"notes": ["Every transition is moved up by 0.60 eV, which makes the least direct gap 1.95 eV, as in HSE06. The band gap in HSE06 is 1.68 eV, and without phonons nothing is absorbed between the two.", "The transition across r²SCAN+rVV10's least direct gap, at the zone-boundary point k = (0, 1, 1), is allowed: its Kane energy 2|p|²/m is 1.14 eV, as a mean over polarisations (0.00 along a, 0.00 along b and 3.4 along c).", "Some polarisation reaches 1 per μm at 1.95 eV, and at 2.42 eV all of them do, a spread of 0.47 eV. By axis, it is first reached at 2.42 eV along a, 2.10 eV along b and 1.95 eV along c.", "Up to 9 eV, the mean ε₂, smoothed by 0.1 eV, has peaks of 12 at 2.9 eV, 8.1 at 5.0 eV and 6.0 at 7.0 eV.", "Light of 589 nm lies above the direct gap, so the index there is the real part of a complex one, which we haven't tested and which can change fast with the wavelength. The mean index rises by 0.5362 from 656 to 486 nm, for an Abbe number of 4.7, which doesn't count, since the crystal absorbs at or near those wavelengths.", "Sunlight (AM1.5G) offers 22.9 mA/cm² above the band gap of 1.68 eV, of which a film 500 nm thick on a mirror, with no reflection at its front, absorbs 15.1 by direct transitions. With only the radiative loss of a perfect absorber with that gap, a film's efficiency would be 19.1%.", "Spin–orbit coupling, which is left out, narrows the least direct gap by 0.06 eV, and may move the onsets by as much."]}, "run_times": {"this_property": ["HSE06 single point with band energies (9 atoms, 4×4×4 k-mesh, bands at 5 k-points): 37 s on 32 vCPUs (Intel Xeon).", "r²SCAN+rVV10 single point with independent-particle optics, 2 runs (9 atoms, 4×4×4 k-mesh): 83 s (1 k-point for the optics, 31 empty bands) and 5.9 min (68 empty bands, k·p interpolation between the k-points) on 4 vCPUs.", "Together these used 49 vCPU-minutes."]}}